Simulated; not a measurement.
{"formula": "Cs2MnS2", "space_group": "Ibam", "property": "magnetocrystalline anisotropy and orbital moments", "method": {"name": "r²SCAN with spin–orbit coupling, in the projected form, by second variation", "program": "dft", "known_error": "On insulators with first-row d³ or high-spin d⁵ ions in our tests, it missed the measured anisotropy by up to 0.35 meV per magnetic atom. On eight of those in the DFT code, second variation missed by up to 0.13 meV, which was half of that crystal's measured value, and gave the wrong sign for one with a tiny anisotropy. r²SCAN has no unique form for spins that can tilt. On 60 random magnets with small cells, in the DFT code but with older PAW data and coarser k-meshes, the spin–orbit part in its multicollinear form, which we trust less, differed from the projected form's by a median of 21%, and had the other sign for 6. In the projected form, second variation came within 10% of self-consistent runs for 56 of the 58 of those that had both."}, "notes": ["These values belong to the calculated collinear order, which may well not be the real one, and another order would have others.", "The anisotropy is for 0 K, and includes the dipolar energy. We haven't tested the orbital moments against measurements.", "The remaining notes are on the crystal's structure and ground state.", "Without a U, the gap in r²SCAN+rVV10 of a compound with moments on an open d shell can be several times too narrow.", "r²SCAN+rVV10 can choose the wrong magnetic order, or give one to a crystal that really has none."], "caution": "Some of these results are doubtful; see the notes after them.", "structure": {"cell": {"a": 7.318, "b": 13.806, "c": 6.317}, "sites": [["Cs", "8j", 0.1588, 0.3492, 0], ["Mn", "4a", 0, 0, 0.25], ["S", "8j", 0.1763, 0.0945, 0]], "relaxed_in": "r²SCAN+rVV10", "starting_structure": "a calculated one from the Materials Project"}, "values": {"anisotropy_constant_MJ_per_m3": 0.0068, "anisotropy_energy_meV_per_magnetic_atom": 0.0068, "easy_axis": "b", "hard_axis": "c", "direction_is_clear_of_the_known_error": false, "orbital_moments_μB": {"spins along b": {"Mn": 0.006}, "spins along a": {"Mn": 0.006}}}, "ground_state": {"method": "r²SCAN+rVV10", "program": "dft", "energy_above_hull_meV_per_atom": 0, "magnetic_order": "antiferromagnetic"}, "notes_on_the_results": {"notes": ["In the calculated order, spins are opposed in all of the Mn–Mn pairs at 3.16 Å. The real crystal's pattern can be another.", "Spin–orbit coupling is added to the collinear state by second variation. In r²SCAN the spin moments within atomic spheres are Mn ±4.09 μB. Without spin–orbit coupling, and on a rough k-mesh, the gap is about 2.6 eV.", "The easiest direction comes out as b. Spins along a cost 0.0068 meV per magnetic atom more, and along c, the hardest, 0.1140. The barrier between the first two is K = 0.0068 MJ/m³. K is less than semilocal functionals usually miss by in an insulator, so which direction is easier isn't settled.", "In meV per magnetic atom, the energy along a less that along b is made of +0.0077 from spin–orbit coupling in second variation and −0.0009 from the dipolar fields between the atoms (without a sample's shape). Half the change in each element's spin–orbit energy is Cs +0.0039, Mn +0.0051, S −0.0011. That splits what two elements cause together equally between them, and would add up to the first part if second order were exact.", "Orbital moments are means over a site's atoms, projected on orthogonalised (Löwdin) atomic orbitals, in second variation, and positive where parallel to the atom's spin.", "The dipolar part is summed over the spin density of the run without spin–orbit coupling. It leaves out each atom's field on itself, taking an atom to be all the points that lie nearest to it. With touching spheres as the atoms, it would be −0.0012 meV per magnetic atom, in place of −0.0009.", "In its projected form, r²SCAN sees the spin density only along the direction that is being tested, so a tilt of the spins away from that direction has no exchange field.", "The finest k-mesh has 256 points, with a smearing of 0.05 eV. The directions are compared by their free energies at that smearing. The PAW data and the cutoff, of 528 eV, are the defaults of the DFT code."]}, "run_times": {"this_property": ["r²SCAN single point (10 atoms, 32 k-points, spin-polarised): 23 s on 4 vCPUs (Intel Xeon).", "NumPy and SciPy, dipolar sum over the spin density: 10 s on 4 vCPUs (Intel Xeon).", "r²SCAN single point with force-theorem magnetic anisotropy, continued from the converged state, 2 runs (10 atoms, 32 k-points, spin-polarised): 62 s and 2.2 min (256-point k-mesh for the non-self-consistent bands) on 4 vCPUs (Intel Xeon).", "Together these used 15 vCPU-minutes."]}}